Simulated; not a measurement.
{"material": "amorphous Ge₂₀Sb₂₀Si₁₄Te₄₆", "family": "selector and phase-change alloys", "design": {"base": "Te", "second": "Sb", "second_percent": 20, "third": "Si", "third_percent": 14, "fourth": "Ge", "fourth_percent": 20}, "nominal_atomic_percent": {"Ge": 20.0, "Sb": 20.0, "Si": 14.0, "Te": 46.0}, "method": "A learned potential (a NEP) cooled 6 melts of about 100 atoms (starting temperature 1200 K) at 0.7 K/ps, under 0.3 GPa, and another, PET-MAD, annealed them. r²SCAN+rVV10 then relaxed each glass's atoms and volume at 0 K. The melts were cooled under a load, which was chosen to bring six trial glasses near their measured densities. So fast a quench leaves more disorder than a real glass has, and the composition may really crystallise or unmix. The cells were relaxed in r²SCAN+rVV10 at one k-point, without spin, first by VASP and then more tightly by our DFT code, which moved a cell's atoms by up to 0.71 Å. The density, the neighbours, the spectrum and HSE06's levels are our DFT code's, of the cells as it left them. The moduli, the formation energy and any dielectric constant are VASP's, of the cells as VASP had left them. A cell counts as relaxed if no force is over 0.15 eV/Å. A learned potential proposes how the ions follow a strain or a field, and directions in which it slides are pinned. That can leave one cell's modulus a fifth too high. The moduli are Voigt's averages, an upper bound. Neighbours are counted within 0.4 Å of the sum of their covalent radii but not across four-membered rings, and their means are over the atoms. The mean bond length averages each kind of bond's median. The formation energy is from the elements' crystals and molecules, whose runs had their own cutoff and k-meshes, with no correction. The electrons' responses are plain r²SCAN's. The spectrum is our DFT code's, of independent electrons on a 2×2×2 mesh, with the empty bands raised by HSE06's shift. Tauc's line is fitted where α is 100,000 to 400,000 per cm. The index is at 1550 nm, from that spectrum alone. The index leaves out the defects' absorption, below the Tauc gap or under 0.25 eV in r²SCAN. From that cut up to the foot of the range of Tauc's fit, or to 0.2 eV above the cut if that is higher, ε₂ is capped by a curve of Tauc's form, (1 − cut/E)², which is scaled to meet the spectrum there, so that ε₂ falls to zero with no step. That shape is a choice. The index's standard error holds the cut and the cap still. A nearly gapless cell's index can be a fifth from the others'. In plain r²SCAN the mean gap of the cells is 0.50 eV at Γ, but 0.30 eV on the spectrum's mesh, so a gap at Γ can overstate a cell's band gap.", "check_against_measurements": {"summary": "Against measurements on chalcogenide films and glasses, this method's mean error, and its root-mean-square error in a change, were: density 3% low and 4% (32 cases, and 1 with no value); Young's modulus 14% low and 20% (32 cases); index 7% high and 11% (18 cases); dielectric constant κ 4% high and 24% (8 cases, and 2 with no value); Tauc gap 22% low and 29% (27 cases). Over amorphous materials of all sorts, they were 1% high and 2% for 50 bond lengths, and 1% high and 13% for 53 coordination numbers. Between like materials the Tauc gap did no better than predicting no change. There were too few cases to judge dielectric constant κ. No formation energy or thermal conductivity was compared. The check didn't have the cap on the spectrum, or our DFT code's relaxation, spectra and levels, so the errors with those are untested.", "properties": {"density": {"bar": "met", "least_change_taken_as_resolved": "10%"}, "Young's modulus": {"bar": "missed, with an error in a change of 20%, against a bar of 13% and 44% for predicting no change", "least_change_taken_as_resolved": "22%"}, "refractive index": {"bar": "missed, with an error in a change of 11%, against a bar of 3.5% and 22% for predicting no change", "least_change_taken_as_resolved": "13%"}, "mean bond length": {"bar": "missed, with an error in a change of 2.7% among films, against a bar of 2% and 22% for predicting no change", "least_change_taken_as_resolved": "4%"}, "mean coordination number": {"bar": "missed, with an error in a change of 13% (15% among films), against a bar of 10% and 69% for predicting no change", "least_change_taken_as_resolved": "17%"}}, "failed": {"Tauc gap, between like materials": "an error in a change of 29%, against a bar of 9% and 24% for predicting no change"}}, "density_g_per_cm3": {"mean": 5.216, "standard_error": 0.035, "cells": 6}, "youngs_modulus_gpa": null, "refractive_index": {"mean": 4.23, "standard_error": 0.083, "cells": 6}, "tauc_gap_ev": {"mean": 0.682, "standard_error": 0.031, "cells": 6}, "mean_coordination": {"mean": 2.93, "standard_error": 0.01, "cells": 6}, "mean_bond_length_angstrom": {"mean": 2.665, "standard_error": 0.004, "cells": 6}, "formation_energy_ev_per_atom": {"mean": 0.061, "standard_error": 0.001, "cells": 6}, "reuss_lower_bound_on_youngs_modulus_gpa": null, "neighbours": {"Ge": {"Ge": {"number": 0.733, "median_distance_angstrom": 2.524}, "Sb": {"number": 0.533, "median_distance_angstrom": 2.701}, "Si": {"number": 0.492, "median_distance_angstrom": 2.42}, "Te": {"number": 1.942, "median_distance_angstrom": 2.682}}, "Sb": {"Ge": {"number": 0.533, "median_distance_angstrom": 2.701}, "Sb": {"number": 0.817, "median_distance_angstrom": 2.912}, "Si": {"number": 0.3, "median_distance_angstrom": 2.63}, "Te": {"number": 1.483, "median_distance_angstrom": 2.866}}, "Si": {"Ge": {"number": 0.702, "median_distance_angstrom": 2.42}, "Sb": {"number": 0.429, "median_distance_angstrom": 2.63}, "Si": {"number": 0.738, "median_distance_angstrom": 2.35}, "Te": {"number": 2.131, "median_distance_angstrom": 2.534}}, "Te": {"Ge": {"number": 0.844, "median_distance_angstrom": 2.682}, "Sb": {"number": 0.645, "median_distance_angstrom": 2.866}, "Si": {"number": 0.649, "median_distance_angstrom": 2.534}, "Te": {"number": 0.043, "median_distance_angstrom": 2.87}}}, "spectrum": {"note": "Near and below the gap it includes the defect states that so fast a quench leaves. There one cell's transition can dominate, and so coarse a mesh can exaggerate it.", "photon_energy_ev": [0.2, 0.7, 1.2, 1.7, 2.2, 2.7, 3.2, 3.7], "epsilon_2": [0.0, 1.518, 6.193, 10.385, 13.722, 15.374, 15.63, 14.848]}, "each_cells_hse06_gap_between_levels_at_gamma_ev": [0.461, 0.535, 0.921, 0.92, 0.707, 0.804], "hse06_shift_of_the_spectrum_ev": 0.279, "each_cells_refractive_index": [4.52, 4.435, 4.029, 4.133, 4.108, 4.132], "notes_on_the_results": {"why_null": "Values of youngs_modulus_gpa and reuss_lower_bound_on_youngs_modulus_gpa that aren't known to be sound are left out.", "remarks": ["Cell 1 gave no response to a field. As VASP had left it, its gap in r²SCAN is under 0.25 eV, which is too narrow for a finite field.", "Cell 2 gave no response to a field. As VASP had left it, its gap in r²SCAN is under 0.25 eV, which is too narrow for a finite field.", "Cell 4 gave no response to a field. As VASP had left it, its Born charges missed their sum rule by over 0.1 e an atom, as a stalled run's can, and it is left out.", "HSE06's highest filled and lowest empty levels at Γ may be a defect's.", "HSE06's shift is how much further apart it puts the six levels on each side of the gap, on average, than r²SCAN does.", "Tauc's line is fitted to the cells' mean r²SCAN spectrum of independent electrons, raised by HSE06's shift, where α is 100,000 to 400,000 cm⁻¹.", "The cells that have a spectrum have a mean density of 5.216 g/cm³.", "These cells' mean spectrum absorbs at the index's wavelength (α is about 20,000 cm⁻¹, before any cap), so that figure is the real part.", "The index depends on the place and the shape of its cut. With a linear ramp from 0.2 eV below the cut to 0.2 eV above it, in place of the cap, it would be 4.310."]}, "run_times": ["melt and quench on a learned NEP in LAMMPS, and an anneal on PET-MAD-S 1.6, 6 runs (100 atoms): 639 to 701 s each on 4 vCPUs (Intel Xeon).", "r²SCAN+rVV10 relaxation in our DFT code, 6 runs (100 atoms): 71 to 265 s each on 8 vCPUs (AMD EPYC, Intel Xeon).", "r²SCAN optical spectrum and HSE06 levels in our DFT code, 6 runs (100 atoms): 108 to 202 s each on 16 vCPUs (AMD EPYC, Intel Xeon)."]}